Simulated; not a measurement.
{"formula": "EuBi2O4Br", "space_group": "P4/mmm", "property": "relaxed structure and formation energy", "method": {"name": "r²SCAN", "program": "dft", "known_error": "On oxides and halides in our tests, it missed measured formation enthalpies by 0.07 eV per atom and volumes by 1% on average. Its competing phases and elements may have used one too. Put on one zero, their energies agreed within 0.13 meV per atom in nine of ten, but about one magnetic run in fifty ended in another state."}, "notes": ["A learned potential took the relaxation's first steps, and DFT finished it. No distortion of lower symmetry was looked for, except any that an order of spins or orbitals brings, so the crystal may be unstable against one.", "The values with spin–orbit coupling rest on a further run, with no atom moved and the spins started along c. All the others leave it out. In our tests on four compounds of Pb, formation energies lay 0.12 eV per atom below measured enthalpies on average without the coupling, and 0.03 below with it.", "The hull is built from a list of measured and predicted phases of these elements, in the same method. Most of those were relaxed by a learned potential and then loosely by DFT, which in a few left the potential's cell as it was.", "Without spin–orbit coupling, which lowers free atoms of Tl, Pb, Bi and Po, the cohesive energy is too high.", "Our list of phases has no other structure of this formula, so none was compared.", "r²SCAN puts Eu's filled 4f levels too high, which narrows the gap of a compound of divalent Eu or closes it, and its volume can be 5% too small. It also binds trivalent Eu too weakly, by about 0.6 eV for each Eu atom beyond its usual error, in our test against measurement.", "Its gap is called direct or indirect in the zone of the magnetic cell, which is twice as large as the crystal's primitive cell and folds its bands.", "Beside the open 4f shell of trivalent Ce, Eu or Yb, the gap in r²SCAN usually opens at the 4f levels, and was 4 to 8 times too narrow in our tests on five oxides.", "r²SCAN can choose the wrong magnetic order, or give one to a crystal that really has none."], "caution": "Some of these results are doubtful; see the notes after them.", "values": {"formation_energy_eV_per_atom": -1.959, "energy_above_hull_meV_per_atom": 0, "cohesive_energy_eV_per_atom": 4.39, "band_gap_eV": 0.73, "gap_is_direct": false, "least_direct_gap_eV": 0.74, "density_g_per_cm3": 8.33, "volume_Å3_per_atom": 17.78, "magnetic_order": "antiferromagnetic", "kind_of_order_is_decided_in_this_method": true, "net_moment_μB_per_formula_unit": 0.0, "formation_energy_with_spin_orbit_eV_per_atom": -1.857, "band_gap_with_spin_orbit_eV": 0.73, "dimensions_of_bonding": 3, "is_polar": false, "nearest_neighbours_Å": {"Bi–O": 2.24, "Eu–O": 2.42, "Bi–Br": 3.49}, "neighbours": {"Eu": "8 O at 2.42 Å [EuO₈ cube]", "Bi": "4 O at 2.24 Å and 4 Br at 3.49 Å", "O": "2 Bi at 2.24 Å and 2 Eu at 2.42 Å", "Br": "8 Bi at 3.49 Å"}, "shortest_distances_of_other_pairs_Å": {"Eu–Bi": 3.74, "Eu–Eu": 3.91, "Bi–Bi": 3.91}, "lowest_mixture_of_other_formulas": [{"formula": "Bi4O5Br2", "space_group": "P2_1", "share_of_atoms": 0.688, "formation_energy_eV_per_atom": -1.297, "structure_is_from": "the Materials Project"}, {"formula": "Eu2O3", "space_group": "Ia-3", "share_of_atoms": 0.312, "formation_energy_eV_per_atom": -3.137}], "energy_above_that_mixture_meV_per_atom": -87}, "measured": ["Measured at an unlisted temperature: a = 3.901 Å and c = 9.179 Å (Schmidt et al., Zeitschrift für anorganische und allgemeine Chemie 626, 125, 2000; COD 1526514). The relaxed volume is 1.8% larger. In the measured cell, the relaxed fractional coordinates put every atom within 0.04 Å of its measured place.", "Measured: volume 17.46 Å³/atom (diffraction)."], "structure": {"cell": {"a": 3.911, "c": 9.298}, "sites": [["Eu", "1a", 0, 0, 0], ["Bi", "2h", 0.5, 0.5, 0.2702], ["O", "4i", 0, 0.5, 0.1534], ["Br", "1b", 0, 0, 0.5]], "relaxed_in": "r²SCAN", "before_relaxation": {"source": "a measured one from the Crystallography Open Database", "space_group": "P4/mmm", "cell": {"a": 3.901, "c": 9.179}, "sites": [["Eu", "1a", 0, 0, 0], ["Bi", "2h", 0.5, 0.5, 0.2743], ["O", "4i", 0, 0.5, 0.153], ["Br", "1b", 0, 0, 0.5]]}}, "notes_on_the_results": {"notes": ["Through its 8 O, Eu shares edges with 4 Eu and 8 Bi. Through its 4 O and 4 Br, Bi shares faces with 5 Bi, edges with 4 Eu and 4 Bi, and corners with 8 Bi.", "The formation energy is relative to distorted bcc Eu (antiferromagnetic in r²SCAN), rhombohedral Bi, O₂ molecules and solid Br₂.", "The relaxed crystal is itself among the listed phases, one from the Materials Project, and the Materials Project or the COD lists a sample in its space group.", "Its Eu has a moment of about 6 μB, which marks it as trivalent, or nearly so. The real trivalent ion has no moment in its ground state, since its orbital moment, which is left out here, cancels its spin. r²SCAN also puts its one empty majority-spin 4f level at or just above the Fermi level, which closes any real gap or makes it far too narrow.", "Spin–orbit coupling changes the gap by at most a third, and on average narrows the direct gaps by under a third of the least one, so the bands are taken not to be inverted by it."]}, "run_times": {"relaxation_and_ground_state": ["r²SCAN single point, 8 runs (spin-polarised): from 7 s (8 atoms, 128 k-points, light settings) to 17 s (16 atoms, 64 k-points, light settings) on 4 vCPUs (AMD EPYC), summing to 1.7 min.", "r²SCAN relaxation (8 atoms, 128 k-points, spin-polarised, 6 steps): 21 s on 4 vCPUs (AMD EPYC).", "r²SCAN relaxation, 2 runs (spin-polarised, 2 steps): 8 s (8 atoms, 256 k-points) and 13 s (16 atoms, 128 k-points) on 16 vCPUs (AMD EPYC).", "r²SCAN single point with band energies, 2 runs (16 atoms, 128 k-points, spin-polarised): 13 s (bands at 92 k-points) and 15 s (bands at 18 k-points) on 16 vCPUs (AMD EPYC).", "r²SCAN single point with band energies (16 atoms, 40 k-points, bands at 12 k-points, spin-polarised): 54 s on 4 vCPUs (Intel Xeon).", "r²SCAN+SOC single point with band energies, 2 runs (16 atoms, 40 k-points): 90 s (bands at 12 k-points) and 4.7 min (with a search for the band edges over many further k-points) on 16 vCPUs (AMD EPYC).", "Together these used 2.1 vCPU-hours."]}}